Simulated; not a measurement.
{"material": "amorphous Al₅₇Si₂₅Y₁₈ oxide", "family": "silicate, aluminate and oxynitride glasses", "design": {"Al": 57, "Mg": 0, "Sr": 0, "La": 0, "Y": 18, "Sc": 0, "Ta": 0, "Ti": 0, "nitrogen": 0}, "nominal_atomic_percent": {"Al": 21.71, "Si": 9.52, "Y": 6.86, "O": 61.91}, "method": "A learned potential (a NEP fitted to r²SCAN) cooled 16 melts of about 399 atoms from 3486 K at 7 K/ps in LAMMPS. Anions were kept from pairing in the melts, and any percentage of N in the name is of the anions. The densities and neighbours are the potential's, at 300 K, over the 16 that stayed amorphous. The mean coordination counts the anions around a cation, which lie within 2.4 Å of Al, 2.1 Å of Si and 3 Å of Y. The neighbours are counted in the same way. The rest are means over small cells, which the potential quenched faster. r²SCAN in the DFT code relaxed the atoms without spin, in a cell whose volume the potential had set, and HSE06 was run on the result. A gap lies between a cell's highest filled and lowest empty levels at Γ, so tail and defect states count. The formation energy is from the elements' crystals and O₂ and N₂ molecules, with no correction. The quench is many orders of magnitude faster than any real melt's, and the glass has no hydrogen or pores, so a deposited film may be denser or lighter. This composition may crystallise or unmix when it is really melted.", "check_against_measurements": {"summary": "This method's density was compared with 56 measurements on bulk silicate, aluminate and oxynitride glasses, of which 23 were new after the potential's last refit. It was 4% low on average and 11% low at worst, in the only glass with Ta, and a change between two glasses was off by 3.7% (root mean square). Only one glass had Ti, and every one with nitrogen also had Mg, Sr, Sc, Y or La. The number density is the same quantity over the known mean mass, so it has the same errors. No deposited film was compared, and nor was any gap, formation energy or coordination number.", "properties": {"density": {"bar": "met", "least_change_taken_as_resolved": "8%"}, "number density": {"bar": "met", "least_change_taken_as_resolved": "8%"}}}, "density_g_per_cm3": {"mean": 3.223, "standard_error": 0.01}, "atoms_per_nm3": {"mean": 79.108, "standard_error": 0.231}, "mean_coordination": {"mean": 4.671, "standard_error": 0.014}, "formation_energy_ev_per_atom": {"mean": -3.192, "standard_error": 0.008}, "r2scan_gap_ev": {"mean": 4.23, "standard_error": 0.098}, "hse06_gap_ev": {"mean": 5.299, "standard_error": 0.107}, "each_glass_density_g_per_cm3": [3.252, 3.205, 3.166, 3.223, 3.258, 3.188, 3.197, 3.262, 3.235, 3.177, 3.273, 3.155, 3.277, 3.207, 3.228, 3.267], "neighbours": {"Al": {"O": {"number": 4.323, "distance_angstrom": 1.81}}, "Si": {"O": {"number": 4.015, "distance_angstrom": 1.635}}, "Y": {"O": {"number": 6.685, "distance_angstrom": 2.384}}}, "small_cells": {"asked": 6, "relaxed": 6, "with_hse06": 6, "whose_relaxation_ended_early": 0, "with_crystalline_order": 0}, "run_times": ["a learned potential's quench at 7 K/ps in LAMMPS, 4 melts to a run, 4 runs (399 atoms): 4,275 to 4,366 s each on 4 vCPUs (AMD EPYC).", "a learned potential's quench of 6 small cells in LAMMPS (79 atoms): 254 s on 4 vCPUs (AMD EPYC).", "r²SCAN relaxation, 6 runs (79 to 81 atoms): 23 to 87 s each on 16 vCPUs (Intel Xeon).", "r²SCAN single point, 6 runs (79 to 81 atoms): 6 to 14 s each on 16 vCPUs (AMD EPYC, Intel Xeon).", "HSE06 single point, 6 runs (79 to 81 atoms): 16 to 29 s each on 16 vCPUs (AMD EPYC, Intel Xeon)."]}